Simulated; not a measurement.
{"conductor": "W (bcc)", "boundary": "Σ5 (310)[001] symmetric tilt boundary", "disorientation_deg": 36.9, "guest": "Ta", "series": ["The resistance that guests add to the Σ5 (310)[001] symmetric tilt boundary of W (bcc)", "The resistance that Ta adds to conductors' grain boundaries"], "method": "Landauer transmission at zero bias between two semi-infinite perfect crystals, from plane-wave PAW DFT in our DFT code, in r²SCAN, PBEsol, LAK (the meta-GGA of Lebeda, Aschebrock and Kümmel) and PBEsol+SOC (with spin–orbit coupling), all on one structure. The junction's potential comes from a slab of 49 atoms, with about 15 Å or more of each crystal, k-points that span 38 Å or more, a Gaussian smearing of 0.1 eV and no search for lower electronic states. Each crystal's potential comes from a bulk run of its own. The plane waves fade out smoothly around 330 eV in r²SCAN, 330 eV in PBEsol, 570 eV in LAK and 330 eV in PBEsol+SOC. The conductance per area, G, is averaged over the electrons' energies at 300 K, with the atoms at rest, and is summed over 1,852 inequivalent k-points in r²SCAN, which the program refined. With G₁ and G₂ the perfect crystals' ballistic conductances, the specific resistance is 1/G − (1/G₁ + 1/G₂)/2, a formula that takes the arriving electrons' directions to be randomised. 1 fΩ m² is 10⁻¹⁵ Ω m². Those sizes and methods are of the cell with 6.3 guests per nm². The clean boundary has the same cutoffs, in its own repeat.", "structure_found_by": "The clean boundary is flat, ordered and at 0 K. 2,115 trials on interatomic potentials, ranked by the learned potential PET-MAD, proposed its forms. r²SCAN relaxed the best in a periodic bicrystal, whose boundaries are about 13 Å apart, and this is the lowest that ended soundly, or the simplest that ties with it. It was then set between two perfect crystals at r²SCAN's lattice, which were held at the offset of that bicrystal's grains, and r²SCAN relaxed the 19 Å between them again, in a slab with about 7 Å or more of each. At 1.26 guests per nm², a learned potential proposed the guest's sites, r²SCAN relaxed 4 of them, and the lowest sound one was taken. Each denser cell starts from that site in a smaller repeat, with no new search, so it needn't be the lowest form at its coverage, and whether it would form wasn't calculated. Every cell was relaxed as a bicrystal with guests at one of its two boundaries, whose grains could part and slide, and then between perfect crystals as the clean one was. The guests are an ordered array, and not a random one. The dilute guest had no moment over 0.1 μB, so no cell has spin.", "tests": "On 15 ordered grain boundaries in 11 conductors, 25 Å of each crystal in the slab changed the resistance by at most 0.5%. Relaxing a region about 10 Å thicker around each of those boundaries changed its resistance by at most 2%. As a second code, SIESTA with TBtrans repeated 200 of our smaller ordered boundaries in PBEsol, on the same structures and by the same formula. Of those, 95 had a guest, and 183 were drawn at random. It gave no result on 2 more. Our DFT code's whole resistance differed from SIESTA's by a median 1.3%, and by at most 20%. In seven null tests, in which the guest was the host's own atom in a shaken supercell, the resistance came within 1.5% of the clean boundary's, and our margin for a real change is twice that. Without the refined run, what the guests add in the main method moved by a median 0.2% of the clean boundary's resistance, and by at most 3%, in 51 cells of 19 cases. A null test at copper's coherent twin was then 3.6% off, so without that run the margin is 7% at a boundary that reflects under a tenth.", "lab_check": "We found no usable measurement of what a known amount of an impurity adds to a boundary's resistance. On elemental metals' clean boundaries this method missed its lab check, as in earlier studies, since real polycrystals resisted up to several times as much.", "the_dilute_site": {"about": "In r²SCAN, PBEsol and RPBE, on r²SCAN's structures, scaled to each method's lattice, at a fixed length and at 0 K. A negative energy favours the boundary over the guest's lowest site in the bulk. In 20 tests, twice the area moved such an energy by about 0.04 eV on average (3 to 6% of the mean size), and by 0.2 eV at most. The lab check above isn't of these energies.", "sort": "in place of W", "distance_from_the_boundary's_plane_A": 0.0, "segregation_energy_eV": {"r²SCAN": -0.12, "PBEsol": -0.12, "RPBE": -0.12}}, "by_coverage": [{"guests_per_nm2": 1.26, "guests'_spacing_along_their_rows_and_between_those_A": [9.4, 8.5], "doubts": ["Some of these results are doubtful; see the notes after them."], "results": {"r²SCAN": {"specific_resistance_fOhm_m2": 1.19, "conductance_per_fOhm_m2": 0.4278, "perfect_crystal's_ballistic_conductance_per_fOhm_m2": 0.87, "percent_of_channels_reflected": 50.8, "program's_estimate_of_the_k_sum's_error_in_the_conductance_percent": 0.7}, "PBEsol": {"specific_resistance_fOhm_m2": 1.07, "conductance_per_fOhm_m2": 0.4713, "perfect_crystal's_ballistic_conductance_per_fOhm_m2": 0.952, "percent_of_channels_reflected": 50.5, "program's_estimate_of_the_k_sum's_error_in_the_conductance_percent": 0.6}, "LAK": {"specific_resistance_fOhm_m2": 1.37, "conductance_per_fOhm_m2": 0.373, "perfect_crystal's_ballistic_conductance_per_fOhm_m2": 0.765, "percent_of_channels_reflected": 51.3, "program's_estimate_of_the_k_sum's_error_in_the_conductance_percent": 0.7}, "PBEsol+SOC": {"specific_resistance_fOhm_m2": 1.31, "conductance_per_fOhm_m2": 0.3927, "perfect_crystal's_ballistic_conductance_per_fOhm_m2": 0.806, "percent_of_channels_reflected": 51.3, "program's_estimate_of_the_k_sum's_error_in_the_conductance_percent": 0.8}}, "clean_boundary's_specific_resistance_fOhm_m2": {"r²SCAN": 1.13, "PBEsol": 1.03, "LAK": 1.28, "PBEsol+SOC": 1.24}, "added_resistance_fOhm_m2": {"r²SCAN": 0.05, "PBEsol": 0.04, "LAK": 0.09, "PBEsol+SOC": 0.07}, "added_as_percent_of_the_clean": {"r²SCAN": 5, "PBEsol": 4, "LAK": 7, "PBEsol+SOC": 5}, "agreement": "All 4 methods with a value have it raise the resistance, by 4% to 7%.", "in_r²SCAN": {"guest's_neighbours_within_1.25_times_its_shortest_bonds_A": {"W": [2.71, 2.71, 2.74, 2.74, 3.02, 3.02, 3.11, 3.11, 3.17, 3.17, 3.2, 3.2, 3.36, 3.36]}, "widening_over_the_clean_boundary_A": 0.02, "grains'_slide_from_the_start_A": 0.0, "largest_change_in_a_distance_under_3.5_A_from_the_start_A": 0.01, "guest's_Bader_charge_e": 0.82}, "notes_on_the_results": {"doubts": ["In r²SCAN and PBEsol and LAK and PBEsol+SOC this cell or the clean one lacks the second, refined self-consistent run, so their difference is less sure."]}}, {"guests_per_nm2": 3.15, "guests'_spacing_along_their_rows_and_between_those_A": [5.3, 6.0], "doubts": ["Some of these results are doubtful; see the notes after them."], "results": {"r²SCAN": {"specific_resistance_fOhm_m2": 1.23, "conductance_per_fOhm_m2": 0.4197, "perfect_crystal's_ballistic_conductance_per_fOhm_m2": 0.87, "percent_of_channels_reflected": 51.8, "program's_estimate_of_the_k_sum's_error_in_the_conductance_percent": 0.7}, "PBEsol": {"specific_resistance_fOhm_m2": 1.12, "conductance_per_fOhm_m2": 0.4607, "perfect_crystal's_ballistic_conductance_per_fOhm_m2": 0.952, "percent_of_channels_reflected": 51.6, "program's_estimate_of_the_k_sum's_error_in_the_conductance_percent": 0.7}, "LAK": {"specific_resistance_fOhm_m2": 1.46, "conductance_per_fOhm_m2": 0.3618, "perfect_crystal's_ballistic_conductance_per_fOhm_m2": 0.766, "percent_of_channels_reflected": 52.8, "program's_estimate_of_the_k_sum's_error_in_the_conductance_percent": 0.6}, "PBEsol+SOC": {"specific_resistance_fOhm_m2": 1.39, "conductance_per_fOhm_m2": 0.3809, "perfect_crystal's_ballistic_conductance_per_fOhm_m2": 0.807, "percent_of_channels_reflected": 52.8, "program's_estimate_of_the_k_sum's_error_in_the_conductance_percent": 0.8}}, "clean_boundary's_specific_resistance_fOhm_m2": {"r²SCAN": 1.13, "PBEsol": 1.03, "LAK": 1.28, "PBEsol+SOC": 1.24}, "added_resistance_fOhm_m2": {"r²SCAN": 0.1, "PBEsol": 0.09, "LAK": 0.17, "PBEsol+SOC": 0.15}, "added_as_percent_of_the_clean": {"r²SCAN": 9, "PBEsol": 9, "LAK": 13, "PBEsol+SOC": 12}, "agreement": "All 4 methods with a value have it raise the resistance, by 9% to 13%.", "in_r²SCAN": {"guest's_neighbours_within_1.25_times_its_shortest_bonds_A": {"W": [2.71, 2.72, 2.73, 2.74, 3.03, 3.03, 3.11, 3.11, 3.17, 3.17, 3.19, 3.2, 3.37, 3.37]}, "widening_over_the_clean_boundary_A": 0.05, "grains'_slide_from_the_start_A": 0.01, "largest_change_in_a_distance_under_3.5_A_from_the_start_A": 0.05, "guest's_Bader_charge_e": 0.82}, "notes_on_the_results": {"doubts": ["In r²SCAN and PBEsol and LAK and PBEsol+SOC this cell or the clean one lacks the second, refined self-consistent run, so their difference is less sure."]}}, {"guests_per_nm2": 6.3, "guests'_spacing_along_their_rows_and_between_those_A": [3.2, 5.0], "doubts": ["Some of these results are doubtful; see the notes after them."], "results": {"r²SCAN": {"specific_resistance_fOhm_m2": 1.41, "conductance_per_fOhm_m2": 0.3906, "perfect_crystal's_ballistic_conductance_per_fOhm_m2": 0.87, "percent_of_channels_reflected": 55.1, "program's_estimate_of_the_k_sum's_error_in_the_conductance_percent": 0.6}, "PBEsol": {"specific_resistance_fOhm_m2": 1.3, "conductance_per_fOhm_m2": 0.4248, "perfect_crystal's_ballistic_conductance_per_fOhm_m2": 0.951, "percent_of_channels_reflected": 55.3, "program's_estimate_of_the_k_sum's_error_in_the_conductance_percent": 0.7}, "LAK": {"specific_resistance_fOhm_m2": 1.65, "conductance_per_fOhm_m2": 0.3385, "perfect_crystal's_ballistic_conductance_per_fOhm_m2": 0.766, "percent_of_channels_reflected": 55.8, "program's_estimate_of_the_k_sum's_error_in_the_conductance_percent": 0.6}, "PBEsol+SOC": {"specific_resistance_fOhm_m2": 1.57, "conductance_per_fOhm_m2": 0.3562, "perfect_crystal's_ballistic_conductance_per_fOhm_m2": 0.806, "percent_of_channels_reflected": 55.8, "program's_estimate_of_the_k_sum's_error_in_the_conductance_percent": 0.7}}, "clean_boundary's_specific_resistance_fOhm_m2": {"r²SCAN": 1.13, "PBEsol": 1.03, "LAK": 1.28, "PBEsol+SOC": 1.24}, "added_resistance_fOhm_m2": {"r²SCAN": 0.28, "PBEsol": 0.27, "LAK": 0.36, "PBEsol+SOC": 0.33}, "added_as_percent_of_the_clean": {"r²SCAN": 24, "PBEsol": 27, "LAK": 28, "PBEsol+SOC": 26}, "agreement": "All 4 methods with a value have it raise the resistance, by 24% to 28%.", "in_r²SCAN": {"guest's_neighbours_within_1.25_times_its_shortest_bonds_A": {"W": [2.74, 2.74, 2.75, 2.75, 3.06, 3.06, 3.11, 3.11, 3.18, 3.18, 3.39, 3.39], "Ta": [3.17, 3.17]}, "widening_over_the_clean_boundary_A": 0.1, "grains'_slide_from_the_start_A": 0.04, "largest_change_in_a_distance_under_3.5_A_from_the_start_A": 0.04, "guest's_Bader_charge_e": 0.77}, "notes_on_the_results": {"doubts": ["In r²SCAN and PBEsol and LAK and PBEsol+SOC this cell or the clean one lacks the second, refined self-consistent run, so their difference is less sure."]}}], "the_boundary": {"about": "In r²SCAN, for the clean boundary in the periodic bicrystal. A bond joins atoms within 3.83 Å. An atom is disturbed if its neighbours lie, as a root mean square, over a tenth of the shortest bond from their places in either grain.", "lattice_constants_A": [3.169, 3.169, 3.169], "energy_J_m2": 2.387, "excess_volume_A3_per_A2": 0.31, "repeat's_area_A2": 15.9, "the_boundary's_plane_is": "no mirror or glide plane", "disturbed_atoms_per_nm2": 31.5, "net_bonds_missing_per_nm2": 12.6, "shortest_distances_A": {"bicrystal": {"W–W": 2.57}, "bulk": {"W–W": 2.74}}}, "structure_at_6.3_guests_per_nm2": {"guest's_place_among_the_atoms_between_counted_from_0": 9, "repeat_in_the_plane_A": [[3.169, 0.0, 0.0], [1.5845, 5.0106, 0.0]], "lower_crystal": {"fills_the_heights_below_A": 3.666, "vectors_A": [[3.169, 0.0, 0.0], [-1.5845, 5.0106, 0.0], [-1.5845, 2.0042, 1.0021]], "atoms_A": [["W", 3.472, 3.505, 7.173]]}, "atoms_between_A": [["W", 3.472, 2.502, 4.165], ["W", 1.891, 4.505, 5.171], ["W", 1.891, 1.497, 6.169], ["W", 3.471, 3.503, 7.178], ["W", 0.302, 0.494, 8.178], ["W", 1.893, 2.499, 9.166], ["W", 3.466, 4.523, 10.187], ["W", 3.471, 1.504, 11.17], ["W", 1.937, 3.478, 12.142], ["Ta", 1.598, 0.57, 13.397], ["W", 1.259, 3.478, 14.652], ["W", 2.895, 1.504, 15.624], ["W", 2.899, 4.523, 16.607], ["W", 1.304, 2.499, 17.628], ["W", 2.894, 0.494, 18.616], ["W", 2.894, 3.503, 19.616], ["W", 1.305, 1.497, 20.625], ["W", 4.475, 4.505, 21.623], ["W", 2.893, 2.502, 22.629]], "upper_crystal": {"fills_the_heights_above_A": 23.128, "vectors_A": [[-3.169, 0.0, 0.0], [1.5845, -5.0106, 0.0], [1.5845, -2.0042, 1.0021]], "atoms_A": [["W", 2.893, 3.505, 19.62]]}}, "run_times": ["r²SCAN relaxation between two leads, in our DFT code, 2 runs (33 atoms): 33 to 96 s each on 16 vCPUs (AMD EPYC, Intel Xeon 6975P-C).", "r²SCAN relaxation of a bicrystal and its third vector, in our DFT code (130 atoms): 241 s on 32 vCPUs (Intel Xeon).", "r²SCAN relaxation of a bicrystal and its third vector, in our DFT code (130 atoms): 16 s on one H100.", "r²SCAN relaxation between two leads, in our DFT code, 2 runs (66 to 165 atoms): 11 to 22 s each on one H100.", "r²SCAN transmission in our DFT code, 2 runs (98 to 245 atoms): 139 to 415 s each on one H100.", "PBEsol transmission in our DFT code, 2 runs (98 to 245 atoms): 131 to 401 s each on one H100.", "LAK transmission in our DFT code, 2 runs (98 to 245 atoms): 140 to 653 s each on one H100.", "PBEsol+SOC transmission in our DFT code, 4 runs (49 to 245 atoms): 241 to 1,912 s each on one H100.", "r²SCAN transmission in our DFT code, 2 runs (49 atoms): 1,223 to 1,776 s each on 16 vCPUs (AMD EPYC 9755, Intel Xeon 6975P-C).", "PBEsol transmission in our DFT code, 2 runs (49 atoms): 1,535 to 2,254 s each on 16 vCPUs (Intel Xeon).", "LAK transmission in our DFT code, 2 runs (49 atoms): 2,028 to 2,109 s each on 16 vCPUs (AMD EPYC 9755, Intel Xeon).", "r²SCAN relaxation of a bicrystal and its third vector, in our DFT code, 4 runs (26 to 52 atoms): 27 to 103 s each on 16 vCPUs (AMD EPYC, AMD EPYC 9755)."]}